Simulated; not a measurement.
{"formula": "CaTaGe3", "space_group": "P6_3/mmc", "property": "electric field gradients and quadrupole couplings", "method": {"name": "r²SCAN", "program": "dft", "known_error": "In our tests on 74 crystals, 83 quadrupole couplings of various elements lay typically 10% from the measured ones, and within 25% four times in five, though small ones can be far off."}, "notes": ["The gradients are for atoms at rest. Vzz is the tensor's principal value of largest size. A coupling is the size of eQVzz/h, for the isotope's tabulated quadrupole moment Q (Stone, IAEA, INDC(NDS)-0833, 2021).", "Spin–orbit coupling is left out, which can move the gradients at and beside Ta. In our tests it moved some heavy elements' by next to nothing, and Bi's in Bi₂Se₃ by over half."], "caution": "Some of these results are doubtful; see the notes after them.", "structure": {"cell": {"a": 6.293, "c": 5.908}, "sites": [["Ca", "2c", "1/3", "2/3", 0.25], ["Ta", "2a", 0, 0, 0], ["Ge", "6h", 0.8001, 0.6002, 0.25]], "relaxed_in": "r²SCAN", "starting_structure": "a calculated one from the Alexandria database"}, "values": {"sites": {"Ca": {"Vzz_1e21_V_per_m2": 0.45, "asymmetry": 0.0, "Vzz_axis": "along c", "isotope": "43Ca", "quadrupole_coupling_size_MHz": 0.44, "highest_NQR_line_MHz": 0.094}, "Ta": {"Vzz_1e21_V_per_m2": -20.6, "asymmetry": 0.0, "isotope": "181Ta", "quadrupole_coupling_size_MHz": 1580, "highest_NQR_line_MHz": 339}, "Ge": {"Vzz_1e21_V_per_m2": 4.61, "asymmetry": 0.41, "isotope": "73Ge", "quadrupole_coupling_size_MHz": 21.8, "highest_NQR_line_MHz": 3.59}}}, "ground_state": {"method": "r²SCAN", "program": "dft", "energy_above_hull_meV_per_atom": 81, "magnetic_order": "none"}, "notes_on_the_results": {"notes": ["At Ta and Ge, a coarser mesh of k-points may change the gradient by up to a quarter, or by 0.04 × 10²¹ V/m² where it is small."]}, "run_times": {"this_property": ["r²SCAN single point with electric field gradients (10 atoms, 2,366 k-points): 11 s on 16 vCPUs (AMD EPYC).", "r²SCAN single point with electric field gradients (10 atoms, 1,100 k-points): 21 s on 4 vCPUs (AMD EPYC).", "Together these used 4.3 vCPU-minutes."]}}